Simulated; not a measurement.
{"film": "Ni2Al3", "face": "Ni₂Al₃(10-11)", "precursor": "Ni(CH2CHCH2)2", "co_reactants": ["Al(N(CH3)2)3", "H2"], "about": "A calculated cycle of thermal atomic layer deposition (ALD), in growth on one face of the film itself, so it says nothing of nucleation on another material. Its values are calculated, and use a measurement only where they say so. The precursor and the process may never have been tried, and volatility wasn't calculated. * marks an adsorbed species, (g) a gas and (s) a solid. Formulas show which atoms are joined, and no multiple bonds.", "caveat": "In rev-vdW-DF2's tests of this slab with Cl, CO and an adatom, a finer k-mesh than the energies' moved an energy of adsorption by up to 0.01 eV (0.9%), a wider cell (where the site was the same) by 0.01 eV (0.9%), and more held layers by 0.04 eV (2.9%), where the percentages are of those energies' mean size.", "series": ["Thermal ALD on Ni₂Al₃(10-11) with Al(N(CH3)2)3 and then H2, in which the metal's precursor changes", "Thermal ALD on Ni₂Al₃(10-11) from Ni(CH2CHCH2)2, in which the co-reactant changes", "Thermal ALD from Ni(CH2CHCH2)2 and Al(N(CH3)2)3 and then H2, in which the film or its face changes"], "conditions": "Ni(CH2CHCH2)2 at 10 Pa for 2 s, then Al(N(CH3)2)3 at 100 Pa for 10 s, then H2 at 100 Pa for 10 s, each followed by 5 s in vacuum. Single Al(N(CH3)2)3 units are in equilibrium with larger molecules, which are taken to land as such units with no barrier.", "method": {"slab": "The slab was cut from the crystal at rev-vdW-DF2's lattice (a = 4.023, c = 4.895 Å), and is 8.5 Å thick, with its lowest 56% of atoms held and Al outermost. In rev-vdW-DF2 it had the lowest surface energy of 27 endings of 9 low-index faces that aren't polar, each in its smallest cell, at chemical potentials midway between those of the film's equilibria with its two neighbouring solids.", "dft": "Plane-wave PAW DFT in our DFT code. Each adsorbed fragment and each step was calculated alone on a slab about 11 to 14 Å wide. Learned potentials proposed poses and paths, and rev-vdW-DF2 gave the structures and the adsorbates' harmonic vibrations. r²SCAN+rVV10, optB88-vdW and RPBE are single points on those. optB88-vdW is close kin to rev-vdW-DF2, so their agreement shows little. RPBE has no dispersion, and can leave a molecule unbound on those structures, which acts as a false barrier to its landing, so its kinetics means little for bulky precursors.", "network": "The steps were listed by rule: the loss of each ligand, the scissions of small fragments, chosen transfers of H and of ligands, and the ways to volatile products. A step outside that list may be faster. A metal complex or silane that any of our cycles doses is taken only in the pose in which it lands, even where a step makes it on the face. Some have a form that is lower by 0.2 to about 2 eV, so such a step can be far too slow. A larger ligand breaks down only by the one or two routes that a rough search with the learned potential PET-MAD found easiest, and takes H in one order. That choice matters: for one Ru precursor, adding other cycles' carbon fragments cut the growth 7 to 600 times, and the precursor's own deposition thousands of times. The co-reactant by itself runs on all this cycle's steps, which depend on the precursor's ligands, so its own deposit, and whether growth counts as self-limited, can differ greatly between cycles on one face.", "rates": "Harmonic transition-state theory, on the adsorbates' own modes less a saddle's lowest, with those under 50 cm⁻¹ raised to that, and ideal gases with their full entropy. There's no tunnelling, and equivalent paths count once. Diffusion and a molecule's landing in its adsorbed state are assumed to have no barrier. An atom joins or leaves a solid, with no barrier, as a bare adatom. On a flat face a lone one usually lies well above the solid, so the last ligand may leave more easily at a real step or island. A metal atom can also do so with one of the face's O, as at a kink, and in a further run with one halogen. Either can give etching, which may or may not be real. Where DFT's layers of a compound film's own elements, or of Al or Zn, gather into islands, atoms also pass straight between those and the solids, which can speed etching as well as growth, though a step's values are a lone adatom's. Other atoms first have to leave theirs.", "simulation": "Our own mean-field rate equations, with 15 sites a nm² and nothing fitted to measurements, ran from the clean face for up to 100 cycles. Residues can go on building up for thousands, so even a growth that isn't marked as still changing may later fall, or stop. By-products never return, one with a metal, Si or B but no C or H leaves no faster than its vapour pressure in that functional allows (where it isn't also a reactant, and the calculated solids and 100 Pa of O2 can make it up; RPBE's is often many powers of ten above the others', and can give false etching), and the face keeps its structure. In a cycle, residues stay on top and block the face, and a solid that their chemical potentials favour is only noted. The precursor was also run by itself, on the steps that all its cycles on this face share, and once more with its metal's carbides, nitrides, oxides and phosphides free to grow and one atomic layer of the film within reach. Any carbon of its own can also become graphite, with no barrier, in a third such run, and in no other. In those three its own O, and its N except on a nitride, are crowded as its other fragments are. No other solid has a surface of its own, so the model can miss the growth of an oxide that ends a real window. The cycles ended sooner only where they repeated exactly, or were very slow to integrate. Any others are marked as still changing if their deposit varied by over 5% plus 0.005 atoms a nm² in the last 30, unless they swing. A swing's mean can depend on the time steps. The metal and each calculated compound of the film's two elements can grow, with no barrier to nucleation or to mixing, though a bare metal atom reaches a compound only through its pure solid, and one atomic layer of the earlier film can react in each cycle, or in the whole of a reactant's run by itself. Many windows rest on that depth. Bare foreign adatoms that are under 1e-20 a site name no solid, unless the face also holds islands of them, or bare carbon chains.", "crowding": "A fragment's binding weakens as in DFT's layers of it, or of one with the same two or more atoms other than H, and steeply beyond the densest, which a small cell can make too sharp for a large ligand. Any other, and NH3, is raised by the layer's spreading pressure times its van der Waals footprint, and if it's volatile by at most its binding. Any attraction in DFT's layers is left out, unless single atoms gather into islands. A gas with a calculated vapour pressure counts as volatile above 1e-4 Pa, a sharp switch that can itself start or stop the growth. Only this cycle's own layers lend their curves, so another cycle on this face may crowd the same fragment differently. A molecule that may lie on top of the layer takes almost no room, so one that evaporates slowly can pile up past a layer. A metal complex's saddle is raised as its reactants are, and any other by the mean of its two sides. There are no hydrogen bonds between unlike species, so NH3 and H2O are hindered too much. In 5678 of our rev-vdW-DF2 calculations of a fragment or a saddle in a layer of another, made after this rule was chosen, the mean rise was 0.52 eV, and 0.80 eV by this rule, whose mean error was 0.50 eV (77% of the rises' mean size). 40% of those layers were of O, CO, Cl or F, and 75% on pure metals. A full layer can jam, since a step's products need their whole size in it, which can give a false lack of growth. Growth can be very sensitive to those sizes: making one residue 7% smaller cut one cycle's a hundredfold, and giving fragments that differ only in H their own sizes, in place of one, moved some onsets by over 200 K, in several functionals alike. The model also assumes that H crowds only H, that bare metal atoms crowd only each other, that a co-reactant's own O, N, halogen, Si, B, Al or Zn species crowd only each other (but for O beside a halide or oxide precursor), and that all the rest crowd each other. In DFT's layers those groups do crowd each other. The assumption stands in for a real layer's defects and for reactions on top of it, so the groups' amounts can add up to more than a real face holds. One further run has a single group. Where a layer was calculated in two cells, and its lone fragment binds more strongly in the wider one than in the narrower, that gain is left out, as is any smaller repulsion."}, "checks_against_measurements": ["This model missed our pass mark against published processes (70% of each outcome right, and temperatures within 50 K, better than guessing their median and 75% in order). So did an earlier version, whose cases guided its changes. It ran at its own doses, on flat faces, and is fitted to no case, but wasn't built blind to any. Growth counted, self-limited or not, at any temperature that the paper tried, unless one foreign solid stayed favoured. The figures are rev-vdW-DF2's. Its new cases are too few for a pass. Of 6 processes that grew the metal, it grew it in 3, but all of those are just old cases with one more dose. In 6 that grew an oxide or a nitride, it grew no metal, but nothing else either. For 7 precursors, its temperatures of decomposition were a mean 219 K from the published ones (42% of the absolute temperature; +162 K with its sign), or 120 K (23%; +40 K) if their carbon can become graphite, against 85 K for guessing their median. Many of the published ones are only upper bounds, and one is disputed. On the old cases, which are no test of the changes, it grew the metal in 19 of the 24 that did (RPBE in 4, and rev-vdW-DF2 in 2 if every adsorbate crowds every other), and wrongly in 3 of the 11 that didn't. It was off by 78 K (16%; +58 K) in 18 lowest reported temperatures of growth, against 47 K for guessing, and by 267 K (50%; +255 K) in 8 of decomposition, or 126 K (24%; +37 K) with graphite, against 86 K. Temperatures outside 50 to 650 °C count as those ends, and without graphite 9 of the 15 precursors didn't decompose below 650 °C. Most of the processes that grew the metal burn the ligands of Ru, Rh or Ir, and none confirms the model's growth from a chloride, or of a silicide or an aluminide.", "The model also missed our pass mark on published processes for Co, Cu, Ni, Pt, W and four nitrides, with no silicide or aluminide among them. They were listed beforehand, but the model was then changed after runs on closely related cycles, and a few weren't calculated. In rev-vdW-DF2 it grew the metal in 13 of 15 that did (7 if every adsorbate crowds every other, and 4 in RPBE), though two of those were only a Cu precursor's own decomposition. The count stayed at 13 until more of nitrogen's steps were added, which made it 14, but that came after these results had been seen, so the gain is no test. It grew the metal in just 2 of 12 more that had been set aside as poorer tests. It grew a conducting nitride in 2 of 10 that did, and only from 450 °C. Of 28 that gave an oxide, another nitride or nothing, it wrongly grew the conductor in 11 (4 with that crowding), and nothing in 14. With O₂ or O₃ as the only co-reactant, all 12 processes of Co, Cu, Ni and W really gave oxides, but it gave the metal in 7. It was off by a mean 122 K (23% of the absolute temperature; +89 K with its sign) in 11 lowest reported temperatures of growth, most of all on the nitrides, against 79 K for guessing their median. In 11 temperatures of decomposition, many only bounds and none on Cu or Ni, it was off by 264 K (51%; +264 K), or 135 K (26%; +84 K) with graphite, against 66 K. Those figures count as 650 °C the 2 that didn't grow below that, and the 7 that didn't decompose (1 with graphite).", "Against the tabulated enthalpies of 26 whole reactions of 12 precursors (halides, carbonyls and RuO₄), for each molecule of precursor, the mean absolute error was 1.57 eV (47% of the mean size) in rev-vdW-DF2, 1.59 (47%) in r²SCAN+rVV10, 1.94 (57%) in optB88-vdW and 1.76 (52%) in RPBE. Every one was too far uphill in every method, so the methods' spread doesn't show this error. VASP repeated three of them in all but RPBE, and was a further 0.05 to 0.36 eV uphill (2% to 13% of the error). In rev-vdW-DF2, 93 differences between them of over 0.3 eV (5.1 on average) were 15% off, and 95% had the right sign. So rev-vdW-DF2 missed our pass mark (0.5 eV and 15%). For 3 that burn two precursors' ligands, the mean absolute error was 5.53 eV (8.9% of the mean size) in rev-vdW-DF2, 4.46 (7.1%) in r²SCAN+rVV10, 5.67 (9.1%) in optB88-vdW and 4.88 (7.8%) in RPBE. So rev-vdW-DF2 missed our pass mark (the same).", "Against 15 barriers of small molecules on Ru, Rh, Ir and NiAl, derived from measurements (three are those of functionals that match molecular beams, one of them RPBE), the mean absolute error was 0.41 eV (46% of the mean size) in rev-vdW-DF2, 0.50 (55%) in r²SCAN+rVV10, 0.35 (39%) in optB88-vdW and 0.16 (18%) in RPBE. On average rev-vdW-DF2 put the 7 from the gas 0.56 eV (77%) too low, the 5 splittings on the surface 0.29 eV (31%) too low and the 3 recombinations 0.28 eV (22%) too high. In rev-vdW-DF2, 29 differences between them of over 0.2 eV (0.87 on average) were 58% off, and 86% had the right sign. So rev-vdW-DF2 missed our pass mark (0.2 eV and 25%, with differences under 50% off and 85% right in sign). RPBE met it. Trends between faces are barely tested. No measured case had a halogen, a precursor or a large ligand, or was on Mo or a silicide.", "Against 9 binding energies of H, O and small molecules on Ru, Rh and Ir, derived from measurements, the mean absolute error was 0.33 eV (29% of the mean size) in rev-vdW-DF2, 0.49 (43%) in r²SCAN+rVV10, 0.33 (29%) in optB88-vdW and 0.29 (25%) in RPBE. In rev-vdW-DF2, all of them were too strong. RPBE's error is mostly that of NH₃ and two alkanes, which it binds too weakly or not at all. In rev-vdW-DF2, 7 differences between them of over 0.2 eV (0.61 on average) were 25% off, and 100% had the right sign. So rev-vdW-DF2 missed our pass mark (0.2 eV and 25%, with differences under 50% off and 85% right in sign). Trends between faces are barely tested. No measured case had a halogen, a precursor or a large ligand, or was on Mo or a compound."], "this_network": {"fragments": 67, "steps": {"with a saddle": 105, "with an estimated top": 1}, "layers": 15}, "how_steps_are_given": "Each functional's list is the reaction energy and the barrier (electronic, in eV), and log10 of the rate constant per second at 200, 300 and 400 °C. All are for the bare face, and count from reactants that lie apart, so crowding changes them. A rate is the constant times each reactant's coverage, and a landing's is for one site at its dose's pressure. The bonds and the prefactor are rev-vdW-DF2's, and the prefactor goes with the electronic barrier at 300 °C. The lists of fastest steps rank only scissions, chosen transfers and desorption, and not additions or most other reverse steps, which may be faster.", "cycle": {"simulation": "rev-vdW-DF2's at 375 °C", "outcome": "self-limited growth, with solid C favoured", "its last cycle's balance for each Ni atom, to two figures, without traces but with side reactions, which an endless supply of gas can make huge": "1.3 [Al(N(CH3)2)3]2(g) + Ni(CH2CHCH2)2(g) → 0.079 Ni2Al3(s) + 0.065 Ni3Al4(s) + 0.65 NiAl(s) + 0.29 Al(CH2CHCH2)(N(CH3)2)2(g) + 1.2 AlH(N(CH3)2)2(g) + 4.9 CH3NCH2(g) + 1.8 C2H2(g) + 1.9 H2(g) + 1.3 CH3(g) + 0.16 CH4(g)", "route": "One closed route along that cycle's net flows, for one unit of NiAl. Others run beside it, so its net reaction needn't be the balance. On balance this route takes up no H2.", "net": {"reaction": "1/2 [Al(N(CH3)2)3]2(g) + Ni(CH2CHCH2)2(g) → NiAl(s) + 3 CH3NCH2(g) + 2 C2H2(g) + 3/2 H2(g) + 2 CH3(g)", "electronic energy, and free energy at 200, 300 and 400 °C with each gas at 1 bar, in eV": {"rev-vdW-DF2": [10.59, 4.33, 3.22, 2.1], "r²SCAN+rVV10": [10.91, 4.64, 3.53, 2.42], "optB88-vdW": [10.64, 4.37, 3.26, 2.15], "RPBE": [8.71, 2.45, 1.34, 0.22]}, "agreement": "The functionals agree on the sign at 300 °C, where they differ by up to 2.19 eV, or 77% of its mean size.", "by_other_methods": {"about": "Enthalpy at 298 K, partly from measurement. The gases and the solid's free atoms are in each method, in Gaussians, with rev-vdW-DF2's vibrations. The atoms condense by their elements' measured enthalpies of sublimation (CRC Handbook, 2000), and a compound forms from its elements in rev-vdW-DF2. It has no spin–orbit coupling, whose lowering of a heavy atom would put deposition further downhill. No rate or simulation uses it. Against the tabulated enthalpies of 12 reductions of gaseous halides and oxides by H₂, the mean absolute error was 0.46 eV (20% of the mean size) in ωB97M-V, 0.55 (23%) in ωB97M(2) and 0.35 (15%) in CCSD(T). So ωB97M-V missed our pass mark (0.5 eV and 15%). On the 26 reactions by which the slabs' methods were checked, the mean absolute error was 0.72 eV (21% of the mean size) in ωB97M-V, 0.85 (25%) in ωB97M(2) and 0.32 (9.4%) in CCSD(T). On the 3 that burn ligands, the mean absolute error was 1.68 eV (2.7% of the mean size) in ωB97M-V, 1.68 (2.7%) in ωB97M(2) and 0.32 (2.1%) in CCSD(T) (on the 1 that gave a value). No scored case had Rh or Ir. The double hybrid ωB97M(2) can break down on Ni and Co complexes: it gives 4.0 eV for Ni(CO)4 → Ni + 4 CO, over twice CCSD(T)'s 1.9. No scored case had Co.", "enthalpy_at_25_°C_eV": {"ωB97M-V": 9.31, "ωB97M(2)": 10.97}}}, "doses": [{"dose": "Ni(CH2CHCH2)2", "sum": "Ni2Al3(s) + Ni(CH2CHCH2)2(g) → 3 NiAl(s) + 2 CHCHCH* + 2 H2(g)", "steps": [{"step": "Ni(CH2CHCH2)2(g) → Ni(CH2CHCH2)2*", "rev-vdW-DF2": [-3.34, 0.0, 3.8, 3.8, 3.8], "r²SCAN+rVV10": [-3.45, 0.0, 3.8, 3.8, 3.8], "optB88-vdW": [-3.48, 0.0, 3.8, 3.8, 3.8], "RPBE": [-2.15, 0.0, 3.8, 3.8, 3.8]}, {"step": "Ni(CH2CHCH2)2* → Ni(CH2CHCH2)* + CH2CHCH2*", "rev-vdW-DF2": [-0.89, 0.23, 10.1, 10.5, 10.8], "r²SCAN+rVV10": [-0.94, 0.25, 9.9, 10.4, 10.7], "optB88-vdW": [-0.88, 0.21, 10.3, 10.7, 11.0], "RPBE": [-0.97, 0.18, 10.6, 11.0, 11.2], "bonds_at_the_saddle": "Ni–C 2.78 Å", "log10_prefactor": 12.6}, {"step": "Ni2Al3(s) → 2 NiAl(s) + Al*", "reaction_energy_eV": {"rev-vdW-DF2": 0.41, "r²SCAN+rVV10": 0.47, "optB88-vdW": 0.44, "RPBE": 0.33}}, {"step": "Ni(CH2CHCH2)* → Ni(CH2CHCH)* + H*", "times": "2", "rev-vdW-DF2": [0.05, 1.01, 3.4, 5.0, 6.1], "r²SCAN+rVV10": [0.13, 1.09, 2.7, 4.3, 5.6], "optB88-vdW": [-0.06, 1.03, 3.3, 4.9, 6.0], "RPBE": [0.15, 1.17, 1.7, 3.6, 4.9], "bonds_at_the_saddle": "C–H 1.66 Å", "log10_prefactor": 13.9}, {"step": "Ni(CH2CHCH)* → Ni* + CH2CHCH*", "times": "2", "rev-vdW-DF2": [0.16, 0.52, 7.4, 8.4, 9.0], "r²SCAN+rVV10": [0.29, 0.6, 6.5, 7.6, 8.4], "optB88-vdW": [0.13, 0.51, 7.5, 8.4, 9.1], "RPBE": [0.14, 0.53, 7.2, 8.2, 8.9], "bonds_at_the_saddle": "Ni–C 2.54 Å", "log10_prefactor": 12.9}, {"step": "Ni* + CH2CHCH2* → Ni(CH2CHCH2)*", "rev-vdW-DF2": [-0.06, 0.79, 5.0, 6.5, 7.6], "r²SCAN+rVV10": [-0.36, 0.75, 5.3, 6.8, 7.9], "optB88-vdW": [0.05, 0.79, 4.9, 6.5, 7.6], "RPBE": [-0.15, 0.72, 5.7, 7.1, 8.1], "bonds_at_the_saddle": "Ni–C 3.35 Å", "log10_prefactor": 13.5}, {"step": "CH2CHCH* → CHCHCH* + H*", "times": "2", "rev-vdW-DF2": [-0.25, 1.1, 3.0, 4.8, 6.1], "r²SCAN+rVV10": [-0.31, 1.26, 1.3, 3.4, 4.9], "optB88-vdW": [-0.31, 1.07, 3.4, 5.1, 6.3], "RPBE": [-0.08, 1.21, 1.9, 3.9, 5.3], "bonds_at_the_saddle": "C–H 1.71 Å", "log10_prefactor": 14.5}, {"step": "2 H* → H2*", "times": "2", "rev-vdW-DF2": [0.8, 1.05, 2.4, 4.2, 5.6], "r²SCAN+rVV10": [0.92, 1.19, 0.9, 3.0, 4.5], "optB88-vdW": [0.87, 1.13, 1.5, 3.5, 5.0], "RPBE": [0.73, 1.05, 2.3, 4.2, 5.6], "bonds_at_the_saddle": "H–H 0.92 Å", "log10_prefactor": 13.4}, {"step": "H2* → H2(g)", "times": "2", "rev-vdW-DF2": [0.05, 0.05, 11.5, 11.4, 11.3], "r²SCAN+rVV10": [0.05, 0.05, 11.5, 11.4, 11.3], "optB88-vdW": [0.06, 0.06, 11.3, 11.3, 11.2], "RPBE": [-0.01, 0.0, 12.1, 11.9, 11.8], "log10_prefactor": 11.8}, {"step": "Ni* → Ni(s)", "reaction_energy_eV": {"rev-vdW-DF2": 0.06, "r²SCAN+rVV10": -0.2, "optB88-vdW": 0.13, "RPBE": 0.2}}, {"step": "1/3 Ni(s) + Al* → 1/3 NiAl3(s)", "times": "3", "reaction_energy_eV": {"rev-vdW-DF2": -0.47, "r²SCAN+rVV10": -0.54, "optB88-vdW": -0.41, "RPBE": -0.43}}, {"step": "1/2 NiAl3(s) → 1/2 NiAl(s) + Al*", "times": "2", "reaction_energy_eV": {"rev-vdW-DF2": 0.09, "r²SCAN+rVV10": 0.14, "optB88-vdW": 0.04, "RPBE": 0.05}}]}, {"dose": "Al(N(CH3)2)3", "sum": "2 NiAl(s) + 1/2 [Al(N(CH3)2)3]2(g) → Ni2Al3(s) + 3 CH3NCH2(g) + 3/2 H2(g)", "steps": [{"step": "[Al(N(CH3)2)3]2(g) → 2 Al(N(CH3)2)3*", "times": "1/2", "rev-vdW-DF2": [-4.42, 0.0, 4.7, 4.6, 4.3], "r²SCAN+rVV10": [-4.55, 0.0, 4.7, 4.6, 4.5], "optB88-vdW": [-4.51, 0.0, 4.7, 4.6, 4.5], "RPBE": [-2.29, 0.0, -0.3, -1.7, -2.7]}, {"step": "Al(N(CH3)2)3* → Al(N(CH3)2)2* + N(CH3)2*", "rev-vdW-DF2": [-0.27, 0.89, 4.2, 5.8, 6.9], "r²SCAN+rVV10": [-0.32, 0.87, 4.5, 6.0, 7.1], "optB88-vdW": [-0.15, 0.94, 3.7, 5.4, 6.5], "RPBE": [-0.21, 0.92, 3.9, 5.5, 6.7], "bonds_at_the_saddle": "Al–N 2.92 Å", "log10_prefactor": 13.6}, {"step": "Al(N(CH3)2)2* → Al(N(CH3)2)* + N(CH3)2*", "rev-vdW-DF2": [-0.12, 0.71, 6.9, 8.1, 9.0], "r²SCAN+rVV10": [-0.09, 0.87, 5.2, 6.7, 7.8], "optB88-vdW": [-0.11, 0.68, 7.1, 8.3, 9.2], "RPBE": [-0.24, 0.73, 6.7, 8.0, 8.8], "bonds_at_the_saddle": "Al–N 2.97 Å", "log10_prefactor": 14.3}, {"step": "Al(N(CH3)2)* → Al* + N(CH3)2*", "rev-vdW-DF2": [-0.52, 0.74, 6.0, 7.3, 8.2], "r²SCAN+rVV10": [-0.48, 0.92, 4.0, 5.7, 6.9], "optB88-vdW": [-0.52, 0.71, 6.3, 7.5, 8.4], "RPBE": [-0.66, 0.69, 6.5, 7.7, 8.6], "bonds_at_the_saddle": "Al–N 2.94 Å", "log10_prefactor": 13.8}, {"step": "N(CH3)2* → CH3NCH2* + H*", "times": "3", "rev-vdW-DF2": [-0.18, 1.07, 3.3, 5.1, 6.4], "r²SCAN+rVV10": [-0.17, 1.13, 2.7, 4.6, 6.0], "optB88-vdW": [-0.26, 1.03, 3.8, 5.5, 6.7], "RPBE": [-0.09, 1.1, 3.1, 4.9, 6.2], "bonds_at_the_saddle": "C–H 2.08 Å", "log10_prefactor": 14.5}, {"step": "CH3NCH2* → CH3NCH2(g)", "times": "3", "rev-vdW-DF2": [2.53, 2.53, -8.2, -3.7, -0.5], "r²SCAN+rVV10": [2.68, 2.68, -9.8, -5.0, -1.6], "optB88-vdW": [2.59, 2.59, -9.0, -4.3, -1.0], "RPBE": [1.76, 1.76, -0.1, 3.0, 5.2], "log10_prefactor": 18.5}, {"step": "2 H* → H2*", "times": "3/2", "values": "as above"}, {"step": "H2* → H2(g)", "times": "3/2", "values": "as above"}, {"step": "2 NiAl(s) + Al* → Ni2Al3(s)", "reaction_energy_eV": {"rev-vdW-DF2": -0.41, "r²SCAN+rVV10": -0.47, "optB88-vdW": -0.44, "RPBE": -0.33}}]}, {"dose": "H2", "sum": "2 CHCHCH* + 2 H2(g) → 2 C2H2(g) + 2 CH3(g)", "steps": [{"step": "H2(g) → H2*", "times": "2", "rev-vdW-DF2": [-0.05, 0.0, 5.8, 5.7, 5.7], "r²SCAN+rVV10": [-0.05, 0.0, 5.8, 5.7, 5.7], "optB88-vdW": [-0.06, 0.0, 5.8, 5.7, 5.7], "RPBE": [0.01, 0.01, 5.8, 5.7, 5.7]}, {"step": "H2* → 2 H*", "times": "2", "rev-vdW-DF2": [-0.8, 0.24, 8.2, 8.4, 8.6], "r²SCAN+rVV10": [-0.92, 0.27, 7.9, 8.2, 8.4], "optB88-vdW": [-0.87, 0.26, 8.0, 8.3, 8.5], "RPBE": [-0.73, 0.32, 7.3, 7.7, 8.0], "bonds_at_the_saddle": "H–H 0.92 Å", "log10_prefactor": 10.6}, {"step": "CHCHCH* + H* → CH2CHCH*", "times": "2", "rev-vdW-DF2": [0.25, 1.35, -0.9, 1.5, 3.3], "r²SCAN+rVV10": [0.31, 1.58, -3.4, -0.5, 1.6], "optB88-vdW": [0.31, 1.39, -1.3, 1.2, 3.0], "RPBE": [0.08, 1.29, -0.3, 2.0, 3.7], "bonds_at_the_saddle": "C–H 1.71 Å", "log10_prefactor": 13.4}, {"step": "CH2CHCH* → C2H2* + CH2*", "times": "2", "rev-vdW-DF2": [-0.35, 1.13, 1.8, 3.7, 5.1], "r²SCAN+rVV10": [-0.36, 1.1, 2.2, 4.0, 5.4], "optB88-vdW": [-0.44, 1.12, 1.9, 3.8, 5.2], "RPBE": [-0.25, 1.29, 0.1, 2.4, 4.0], "bonds_at_the_saddle": "C–C 2.06 Å", "log10_prefactor": 13.7}, {"step": "C2H2* → C2H2(g)", "times": "2", "rev-vdW-DF2": [2.91, 2.91, -13.5, -8.2, -4.4], "r²SCAN+rVV10": [3.1, 3.1, -15.5, -9.8, -5.8], "optB88-vdW": [2.95, 2.95, -13.9, -8.5, -4.7], "RPBE": [2.28, 2.28, -6.8, -2.7, 0.2], "log10_prefactor": 17.4}, {"step": "CH2* + H* → CH3*", "times": "2", "rev-vdW-DF2": [0.02, 1.46, -2.2, 0.4, 2.3], "r²SCAN+rVV10": [0.0, 1.55, -3.2, -0.3, 1.6], "optB88-vdW": [0.07, 1.56, -3.2, -0.4, 1.6], "RPBE": [-0.02, 1.48, -2.5, 0.3, 2.2], "bonds_at_the_saddle": "C–H 1.63 Å", "log10_prefactor": 13.3}, {"step": "CH3* → CH3(g)", "times": "2", "rev-vdW-DF2": [2.63, 2.63, -11.2, -6.5, -3.3], "r²SCAN+rVV10": [2.53, 2.53, -10.2, -5.7, -2.6], "optB88-vdW": [2.64, 2.64, -11.3, -6.7, -3.4], "RPBE": [2.27, 2.27, -7.3, -3.3, -0.6], "log10_prefactor": 16.6}]}]}, "competing_reactions": {"fastest_steps_of_each_reactant_and_ligand": {"Ni(CH2CHCH2)2*": [{"step": "Ni(CH2CHCH2)2* → Ni(CH2CHCH2)* + CH2CHCH2*", "values": "as above"}, {"step": "Ni(CH2CHCH2)2* → Ni(CH2CHCH2)(CH2CHCH)* + H*", "rev-vdW-DF2": [-0.69, 0.81, 5.9, 7.1, 7.9], "r²SCAN+rVV10": [-0.81, 0.82, 5.7, 7.0, 7.8], "optB88-vdW": [-0.68, 0.82, 5.7, 6.9, 7.8], "RPBE": [-0.67, 0.93, 4.5, 6.0, 7.0], "bonds_at_the_saddle": "C–H 1.60 Å", "log10_prefactor": 14.2}, {"step": "Ni(CH2CHCH2)2* + H* → Ni(CH2CHCH2)* + CH3CHCH2*", "rev-vdW-DF2": [-0.81, 1.33, -1.1, 1.3, 3.0], "r²SCAN+rVV10": [-0.86, 1.35, -1.3, 1.1, 2.9], "optB88-vdW": [-0.74, 1.42, -2.1, 0.5, 2.4], "RPBE": [-1.0, 1.34, -1.3, 1.2, 2.9], "bonds_at_the_saddle": "Ni–C 2.51 Å, C–H 1.50 Å", "log10_prefactor": 13.0}, {"step": "Ni(CH2CHCH2)2* → Ni(CH2CHCH2)2(g)", "rev-vdW-DF2": [3.34, 3.34, -18.1, -12.0, -7.8], "r²SCAN+rVV10": [3.45, 3.45, -19.3, -13.0, -8.7], "optB88-vdW": [3.48, 3.48, -19.7, -13.3, -8.9], "RPBE": [2.15, 2.15, -5.4, -1.6, 1.1], "log10_prefactor": 17.3}], "Al(N(CH3)2)3*": [{"step": "Al(N(CH3)2)3* → Al(N(CH3)2)2* + N(CH3)2*", "values": "as above"}, {"step": "Al(N(CH3)2)3* → Al(N(CH3)2)3(g)", "rev-vdW-DF2": [3.16, 3.16, -13.7, -8.0, -4.0], "r²SCAN+rVV10": [3.33, 3.33, -15.5, -9.5, -5.3], "optB88-vdW": [3.27, 3.27, -14.9, -9.0, -4.9], "RPBE": [1.57, 1.57, 3.2, 5.9, 7.9], "log10_prefactor": 19.8}], "H2*": [{"step": "H2* → H2(g)", "values": "as above"}, {"step": "H2* → 2 H*", "values": "as above"}], "CH2CHCH2*": [{"step": "CH2CHCH2* → CH2CHCH* + H*", "rev-vdW-DF2": [0.15, 1.32, 1.0, 3.2, 4.8], "r²SCAN+rVV10": [0.07, 1.4, 0.2, 2.6, 4.2], "optB88-vdW": [0.13, 1.33, 1.0, 3.2, 4.8], "RPBE": [0.14, 1.32, 1.0, 3.2, 4.8], "bonds_at_the_saddle": "C–H 1.60 Å", "log10_prefactor": 14.8}], "N(CH3)2*": [{"step": "N(CH3)2* → CH3NCH2* + H*", "values": "as above"}]}, "the_precursor_alone": {"about": "One dose and purge of the precursor on the clean face at 400 °C, in rev-vdW-DF2's simulation.", "gases_given_off_less_taken_up_per_nm2": {"H2(g)": 5.6, "Ni(CH2CHCH2)2(g)": -3.0, "C2H2(g)": 0.81, "CH3CHCH2(g)": 0.37}, "left_on_each_nm2": {"CHCHCH*": 4.2, "C*": 0.72, "CH2CCH*": 0.41, "Ni*": 0.34, "Al(CH2CHCH2)*": 0.32, "CH*": 0.084}, "one_of_its_routes": "Ni2Al3(s) + Ni(CH2CHCH2)2(g) → 3 NiAl(s) + 2 CHCHCH* + 2 H2(g)", "steps": [{"step": "Ni(CH2CHCH2)2(g) → Ni(CH2CHCH2)2*", "values": "as above"}, {"step": "Ni(CH2CHCH2)2* → Ni(CH2CHCH2)* + CH2CHCH2*", "values": "as above"}, {"step": "Ni(CH2CHCH2)* → Ni(CH2CHCH)* + H*", "values": "as above"}, {"step": "Ni(CH2CHCH)* → Ni* + CH2CHCH*", "values": "as above"}, {"step": "CH2CHCH2* → CH2CHCH* + H*", "values": "as above"}, {"step": "CH2CHCH* → CHCHCH* + H*", "times": "2", "values": "as above"}, {"step": "2 H* → H2*", "times": "2", "values": "as above"}, {"step": "H2* → H2(g)", "times": "2", "values": "as above"}, {"step": "Ni* → Ni(s)", "values": "as above"}, {"step": "Ni2Al3(s) → 2 NiAl(s) + Al*", "values": "as above"}, {"step": "1/3 Ni(s) + Al* → 1/3 NiAl3(s)", "times": "3", "values": "as above"}, {"step": "1/2 NiAl3(s) → 1/2 NiAl(s) + Al*", "times": "2", "values": "as above"}]}, "by_thermodynamics": {"about": "Each reactant's most favourable overall reaction by itself or with the film, whatever its rate, among the calculated solids and this network's gases, by rev-vdW-DF2's free energy at 300 °C.", "Ni(CH2CHCH2)2": {"reaction": "Ni2Al3(s) + Ni(CH2CHCH2)2(g) → 3 NiAl(s) + 7/2 C(s) + 5/2 CH4(g)", "electronic energy, and free energy at 200, 300 and 400 °C with each gas at 1 bar, in eV": {"rev-vdW-DF2": [-4.69, -5.51, -5.67, -5.83], "r²SCAN+rVV10": [-4.87, -5.7, -5.86, -6.01], "optB88-vdW": [-4.6, -5.43, -5.59, -5.74], "RPBE": [-4.11, -4.94, -5.1, -5.25]}, "agreement": "The functionals agree on the sign at 300 °C, where they differ by up to 0.76 eV, or 14% of its mean size."}, "Al(N(CH3)2)3": {"reaction": "4 Ni2Al3(s) + [Al(N(CH3)2)3]2(g) → 8 NiAl(s) + 6 AlN(s) + 3 C(s) + 9 CH4(g)", "electronic energy, and free energy at 200, 300 and 400 °C with each gas at 1 bar, in eV": {"rev-vdW-DF2": [-16.7, -22.25, -23.23, -24.19], "r²SCAN+rVV10": [-18.12, -23.66, -24.64, -25.6], "optB88-vdW": [-17.19, -22.74, -23.72, -24.68], "RPBE": [-16.14, -21.69, -22.67, -23.63]}, "agreement": "The functionals agree on the sign at 300 °C, where they differ by up to 1.97 eV, or 8% of its mean size."}, "H2": "none"}, "decomposition_in_the_gas": {"method": "Single points in Gaussian bases in our DFT code, on PBE0-D3(BJ) structures, for the single steps that a search with the learned potential OrbMol-v2 found likeliest. Saddles have transition-state theory's rates, and bonds that break without one a ceiling, from rejoining at every collision. The rates are for 10 Pa of the vapour in 100 Pa of N2, and are forward ones alone, so less is lost where the products rejoin. Surfaces, chains and routes of several steps aren't counted, and can be far faster. Against 5 measured rates of silanes' and aluminium alkyls' eliminations at high pressure, the rates were off by a mean factor of 18.1 in ωB97M-V, 19.8 in PBE0-D3(BJ) and 86.0 in r²SCAN-D4. As free-energy barriers, in ωB97M-V, 8 differences between them of over 0.2 eV (0.68 on average) were 29% off, and 100% had the right sign. So ωB97M-V missed our pass mark (tenfold, with differences under 50% off and 85% right in sign). No transition metal's rate was checked, nor the slowing at low pressure. These rates aren't in the simulation.", "Ni(CH2CHCH2)2": {"fastest_at_400_°C": "Ni(CH2CHCH2)2 → Ni + CH2CHCH2CH2CHCH2", "doubts": ["Some of these results are doubtful; see the notes after them."], "log10 of a ceiling on the calculated channels' forward rate per second at 200, 300 and 400 °C": {"ωB97M-V": [-9.1, -4.5, -1.2], "PBE0-D3(BJ)": [-11.0, -6.0, -2.5], "r²SCAN-D4": [-18.6, -11.8, -7.0], "ωB97M(2)": [-25.7, -17.7, -12.1], "CCSD(T)": [-18.4, -12.1, -7.7]}, "notes_on_the_results": {"doubts": ["The fastest channel, Ni(CH2CHCH2)2 → Ni + CH2CHCH2CH2CHCH2, needs a change of spin, so its real rate may be lower by many powers of ten.", "ωB97M-V's energy of Ni(CH2CHCH2)2 → Ni + CH2CHCH2CH2CHCH2 is 84 kJ/mol below CCSD(T)'s 334 (both electronic), so the main value is unsure.", "The energy of Ni(CH2CHCH2)2 → Ni + CH2CHCH2CH2CHCH2 by ωB97M(2) lies 66 kJ/mol outside the other functionals' 250 to 357 (all electronic). Either side may be wrong."]}}, "Al(N(CH3)2)3": {"fastest_at_400_°C": "Al(N(CH3)2)3 → AlH(N(CH3)2)2 + CH3NCH2", "doubts": ["These are the rates of the route through single Al(N(CH3)2)3 alone, and neither the vapour's rate nor a ceiling on it: at 300 °C it's mostly oligomers, which may decompose far faster by themselves.", "Some of these results are doubtful; see the notes after them."], "log10 of the calculated channels' forward rate per second at 200, 300 and 400 °C": {"ωB97M-V": [-10.5, -5.0, -1.2], "PBE0-D3(BJ)": [-9.6, -4.3, -0.5], "r²SCAN-D4": [-8.3, -3.2, 0.4], "ωB97M(2)": [-10.5, -5.0, -1.2], "CCSD(T)": [-10.8, -5.3, -1.4]}, "notes_on_the_results": {"doubts": ["The splitting of Al2(N(CH3)2)6 isn't counted as decomposition. In ωB97M-V, under 0.1% of the formula units in 10 Pa are single Al(N(CH3)2)3 at 100 °C, and 16.8% at 400 °C. The total lacks their reactions with each other, and the oligomers' own channels."]}}, "H2": {"fastest_at_400_°C": "H2 → 2 H", "log10 of a ceiling on the calculated channels' forward rate per second at 200, 300 and 400 °C": {"ωB97M-V": [-39.8, -31.6, -25.8], "PBE0-D3(BJ)": [-38.0, -30.1, -24.5], "r²SCAN-D4": [-39.4, -31.3, -25.6], "ωB97M(2)": [-39.8, -31.6, -25.8], "CCSD(T)": [-40.2, -31.9, -26.1]}}}}, "simulated_growth": {"about": "Simulated every 25 °C. Growth is the metal's atoms a nm² in the last cycle, and counts from 0.15. It's unlimited, as in chemical vapour deposition, if it's over 30 or if a dose of the precursor by itself still deposits over a quarter as much after 200 to 1,900 s of it, on the shared steps, which lack any traps or routes that this cycle's add. That deposit may then still be changing, by tenfold or more. What one reactant deposits otherwise is named at about that share, and etching is a net loss of the metal. Such rates assume an endless supply of gas. Self-limited growth needn't be saturated, since the cycle may clear the residues that stop a reactant by itself. A window is where growth is self-limited, the metal's share of the deposit is within 9 at.% of the film's, the precursor doesn't go on depositing with its residues, and no foreign solid is named. One is named only if it's favoured at the end of every dose (in unlimited growth, of the precursor's), among the elements and the incomplete set of compounds, nearly all binary, that were calculated. The face also has to hold over one atom a nm² of each of its foreign elements, even if only in whole ligands, so a solid may be favoured within a window too. Of several, the one that gains most for each of its atoms is named, though another may be more stable. Where the cycles swing, and no solid passes that test in all of them, one that passes it in over half of them is named. All four functionals put every checked deposition from a halide, a carbonyl or RuO4 too far uphill, by about half of its enthalpy's mean size, so a lack of growth, or etching, may be false even where they agree.", "doubt": "Any metal from the precursor by itself grows at this compound face's rates, though it would soon cover the face, so such growth may be false. As the precursor lands, a ligand already lets go of much of its hold on the metal, so its binding includes that, and its first barriers aren't those of the whole molecule. Whether a search finds such a form is partly chance, and can make similar precursors' binding differ by over 2 eV. The precursor's carbon has no sink in the model's main runs, so any that stays shuts the face, and limits the growth by assumption. A lack of deposition by the precursor alone, or a window's upper end, is therefore no sign that it's stable. In the other limit, if its carbon can also become graphite with no barrier, which may be too easy, the precursor alone first goes on depositing at 375 °C in rev-vdW-DF2. Only bare C atoms and chains become graphite, so any other fragments can jam the face, and delay that by over 100 K. At 350 °C in r²SCAN+rVV10, where no growth is given, Ni starts to deposit within 200 more cycles, though perhaps not as the pure film. A functional was run so long at one temperature at most, so growth may start late at others too. At 150 to 175 °C in RPBE the cycles don't settle, but swing, and their mean is given. Such swings need the model's uniform layer, and may not be real. In rev-vdW-DF2 at 400 °C a dose converts or removes nearly all of the main solid in the one layer within reach, so with a deeper reach it might go on.", "rev-vdW-DF2": {"outcomes": {"50 to 300 °C": "no growth of Ni2Al3, with solid C favoured", "325 to 350 °C": "self-limited growth, off the film's composition, with solid C favoured", "375 °C": "self-limited growth, with solid C favoured", "400 °C": "self-limited growth, with solid C favoured; a dose converts or removes nearly all of the main solid within reach, so the amounts may depend on that assumed depth", "425 to 450 °C": "growth, with solid C favoured; a dose converts or removes nearly all of the main solid within reach, so the amounts may depend on that assumed depth; the co-reactant by itself, from the clean face, goes on depositing its own metal", "475 °C": "growth, with solid C favoured; the co-reactant by itself, from the clean face, goes on depositing its own metal", "500 °C": "growth, off the film's composition, with solid C favoured; a dose converts or removes nearly all of the main solid within reach, so the amounts may depend on that assumed depth; the co-reactant by itself, from the clean face, goes on depositing its own metal", "525 °C": "the cycles deposit an excess of the co-reactant's metal, off the film's composition, with solid C favoured; a dose converts or removes nearly all of the main solid within reach, so the amounts may depend on that assumed depth", "550 °C": "the cycles deposit an excess of the co-reactant's metal, off the film's composition, with solid AlN favoured; a dose converts or removes nearly all of the main solid within reach, so the amounts may depend on that assumed depth", "575 °C": "unlimited growth, off the film's composition, with solid C favoured; a dose converts or removes nearly all of the main solid within reach, so the amounts may depend on that assumed depth; the precursor by itself deposits more if its residues can form Ni3C (which is unstable to its elements at 300 °C, and so stands for an impure film)", "600 to 650 °C": "unlimited growth, off the film's composition, with solid C favoured; the precursor by itself deposits more if its residues can form Ni3C (which is unstable to its elements at 300 °C, and so stands for an impure film)"}, "°C": [100, 150, 200, 250, 300, 350, 400], "Ni in a cycle": [0, 0.016, 0.057, 0.048, 0.15, 0.66, 1.6], "Al in a cycle": [0, 0, 0.021, 0.019, 0.094, 0.65, 2.1], "Ni from the precursor alone, with no sink for its carbon": [0, 0, 0, 0, 0, 0.0071, 0], "Ni from the precursor alone, if its residues can form solids, and its carbon graphite, with no barrier": [0, 0, 0, 0, 0, 0.019, 1.1], "atoms from Al(N(CH3)2)3 alone, in one dose after a long exposure of the clean face": [0, 0, 0, 0, 0, 0.02, 0.4], "still_changing_in_the_last_cycle": "175 to 275 and 550 °C", "where_the_layer_swings_from_cycle_to_cycle_so_that_the_last_ones'_mean_is_given": "400 to 450 and 575 °C", "C left in broken ligands by its first dose": [6.4, 7.3, 15, 15, 15, 15, 15], "at_300_°C_where_the_cycles_give_no_growth": {"left_on_each_nm2": {"CH*": 4.9, "Ni*": 3.4, "Al(N(CH3)2)3*": 1.1, "Al(CH2CHCH2)(N(CH3)2)*": 0.59}, "most_limiting_step": "None was confirmed. Making CH2CHCH2* + H* → CH3CHCH2* ten times faster both ways raises the growth a few cycles later from 0.15 to 0.29, the most of 27 tried that pile up no residue, but that gain fades. Over the last 20 of 200 more cycles the mean growth is 0.26 with that haste, and 0.18 without. No other step was followed so long."}}, "r²SCAN+rVV10": {"outcomes": {"50 °C": "no growth of Ni2Al3", "75 °C": "no growth of Ni2Al3, with solid AlN favoured", "100 to 350 °C": "no growth of Ni2Al3, with solid C favoured", "375 to 400 °C": "self-limited growth, off the film's composition, with solid C favoured", "425 °C": "self-limited growth, with solid C favoured", "450 to 500 °C": "growth, with solid C favoured; a dose converts or removes nearly all of the main solid within reach, so the amounts may depend on that assumed depth; the co-reactant by itself, from the clean face, goes on depositing its own metal", "525 to 550 °C": "growth, with solid Al4C3 favoured; a dose converts or removes nearly all of the main solid within reach, so the amounts may depend on that assumed depth; the co-reactant by itself, from the clean face, goes on depositing its own metal", "575 °C": "growth, with solid Al4C3 favoured; the co-reactant by itself, from the clean face, goes on depositing its own metal", "600 °C": "self-limited growth, off the film's composition, with solid Al4C3 favoured", "625 °C": "unlimited growth, off the film's composition, with solid C favoured; a dose converts or removes nearly all of the main solid within reach, so the amounts may depend on that assumed depth; the precursor by itself deposits more if its residues can form Ni3C (which is unstable to its elements at 300 °C, and so stands for an impure film)", "650 °C": "unlimited growth, off the film's composition, with solid C favoured; the precursor by itself deposits more if its residues can form Ni3C (which is unstable to its elements at 300 °C, and so stands for an impure film)"}, "°C": [100, 150, 200, 250, 300, 350, 400], "Ni in a cycle": [0, 0.0073, 0.0056, 0.011, 0.044, 0.071, 0.48], "Al in a cycle": [0, 0, 0, 0, 0, 0.01, 0.34], "Ni from the precursor alone, with no sink for its carbon": [0, 0.012, 0, 0, 0, 0, 0], "Ni from the precursor alone, if its residues can form solids, and its carbon graphite, with no barrier": [0, 0.012, 0, 0, 0, 0, 0.042], "still_changing_in_the_last_cycle": "325 to 350 °C", "earlier_cycles_that_did_grow_where_the_last_doesn't,_if_ten_or_more": {"350 °C": 52}, "C left in broken ligands by its first dose": [2.9, 6.5, 12, 15, 15, 14, 14], "at_350_°C_where_the_cycles_give_no_growth": {"left_on_each_nm2": {"Ni*": 6.3, "CH*": 4.6, "Al(N(CH3)2)3*": 1.7, "Al(CH2CHCH2)(N(CH3)2)*": 0.051}, "Ni in a cycle, as the mean of the last 20 of 200 more": 0.17, "most_limiting_step": "CH2* + H* → CH3*, in the dose and purge of H2. Its barrier on the bare face is 1.55 eV. Made ten times faster both ways, it raises the growth a few cycles later from 0.11 to 0.39, the most of 24 tried that pile up no residue. Over the last 20 of 200 more cycles the mean growth is 0.35 with that haste, and 0.17 without."}}, "optB88-vdW": {"outcomes": {"50 to 300 °C": "no growth of Ni2Al3, with solid C favoured", "325 to 375 °C": "self-limited growth, off the film's composition, with solid C favoured", "400 °C": "self-limited growth, with solid C favoured", "425 to 450 °C": "self-limited growth, with solid C favoured; a dose converts or removes nearly all of the main solid within reach, so the amounts may depend on that assumed depth", "475 °C": "growth, with solid C favoured; a dose converts or removes nearly all of the main solid within reach, so the amounts may depend on that assumed depth; the co-reactant by itself, from the clean face, goes on depositing its own metal", "500 °C": "growth, off the film's composition, with solid C favoured; a dose converts or removes nearly all of the main solid within reach, so the amounts may depend on that assumed depth; the co-reactant by itself, from the clean face, goes on depositing its own metal", "550 °C": "the cycles deposit an excess of the co-reactant's metal, off the film's composition, with solid AlN favoured; a dose converts or removes nearly all of the main solid within reach, so the amounts may depend on that assumed depth", "575 °C": "self-limited growth, off the film's composition, with solid AlN favoured; the precursor by itself deposits more if its residues can form Ni3C (which is unstable to its elements at 300 °C, and so stands for an impure film)", "600 to 650 °C": "unlimited growth, off the film's composition, with solid C favoured; the precursor by itself deposits more if its residues can form Ni3C (which is unstable to its elements at 300 °C, and so stands for an impure film)"}, "°C": [100, 150, 200, 250, 300, 350, 400], "Ni in a cycle": [0, 0, 0.018, 0.038, 0.1, 0.67, 1.4], "Al in a cycle": [0, 0, 0.011, 0.022, 0.058, 0.64, 1.7], "Ni from the precursor alone, with no sink for its carbon": [0.024, 0, 0, 0, 0, 0, 0.015], "Ni from the precursor alone, if its residues can form solids, and its carbon graphite, with no barrier": [0.024, 0, 0, 0, 0, 0.015, 1.1], "still_changing_in_the_last_cycle": "200 to 275 and 550 °C", "where_the_layer_swings_from_cycle_to_cycle_so_that_the_last_ones'_mean_is_given": "400 to 450 and 500 to 525 °C", "C left in broken ligands by its first dose": [6.4, 7.6, 15, 15, 15, 15, 15], "at_300_°C_where_the_cycles_give_no_growth": {"left_on_each_nm2": {"CH*": 5.3, "Ni*": 4.2, "Al(CH2CHCH2)(N(CH3)2)*": 1.2, "Al(N(CH3)2)3*": 0.64}, "most_limiting_step": "None was found within a few cycles, but making CH2CHCH2* + H* → CH3CHCH2* ten times faster both ways helps later. Over the last 20 of 200 more cycles the mean growth is 0.21 with that haste, and 0.1 without. No other step was followed so long."}}, "RPBE": {"outcomes": {"50 to 75 °C": "no growth of Ni2Al3", "100 °C": "no growth of Ni2Al3, with solid C favoured", "125 °C": "no growth of Ni2Al3", "150 °C": "no growth of Ni2Al3; a dose converts or removes nearly all of the main solid within reach, so the amounts may depend on that assumed depth", "175 to 200 °C": "no growth of Ni2Al3", "225 to 400 °C": "no growth of Ni2Al3, with solid C favoured", "425 °C": "self-limited growth, off the film's composition, with solid C favoured", "450 °C": "growth, off the film's composition, with solid C favoured; the co-reactant by itself, from the clean face, goes on depositing its own metal", "475 °C": "unlimited growth, off the film's composition, with solid C favoured; the co-reactant by itself, from the clean face, goes on depositing its own metal", "500 to 525 °C": "unlimited growth, with solid C favoured; the co-reactant by itself, from the clean face, goes on depositing its own metal", "550 to 575 °C": "unlimited growth, off the film's composition, with solid C favoured", "600 to 625 °C": "unlimited growth, off the film's composition, with solid C favoured; the precursor by itself deposits more if its residues can form Ni3C (which is unstable to its elements at 300 °C, and so stands for an impure film)", "650 °C": "unlimited growth, off the film's composition, with solid C favoured"}, "°C": [100, 150, 200, 250, 300, 350, 400], "Ni in a cycle": [0, 0.067, 0, 0, 0, 0, 0.075], "Al in a cycle": [0, 0.089, 0, 0, 0, -0.0068, 0.075], "Ni from the precursor alone, with no sink for its carbon": [0, 0.026, 0, 0, 0, 0, 0], "Ni from the precursor alone, if its residues can form solids, and its carbon graphite, with no barrier": [0, 0.026, 0, 0, 0, 0, 0.25], "still_changing_in_the_last_cycle": "550 to 575 °C", "earlier_cycles_that_did_grow_where_the_last_doesn't,_if_ten_or_more": {"100 °C": 15}, "where_the_layer_swings_from_cycle_to_cycle_so_that_the_last_ones'_mean_is_given": "150 to 175 °C", "C left in broken ligands by its first dose": [3.7, 6.7, 7.8, 9.9, 10, 9.5, 5.8], "at_400_°C_where_the_cycles_give_no_growth": {"left_on_each_nm2": {"CH*": 4.0, "Ni*": 0.98, "C*": 0.26}, "most_limiting_step": "None was confirmed. Making N(CH3)2* → CH3NCH2* + H* ten times faster both ways raises the growth a few cycles later from 0.075 to 0.15, the most of 17 tried that pile up no residue, but that gain fades. Over the last 20 of 200 more cycles the mean growth is 0.084 with that haste, and 0.076 without. No other step was followed so long."}}, "rev-vdW-DF2, if every adsorbate crowds every other": {"50 °C": "no growth of Ni2Al3", "75 to 350 °C": "no growth of Ni2Al3, with solid C favoured", "375 to 400 °C": "unlimited growth, off the film's composition, with solid C favoured", "425 to 525 °C": "unlimited growth, off the film's composition, with solid C favoured; the co-reactant by itself, from the clean face, goes on depositing its own metal", "550 to 625 °C": "unlimited growth, off the film's composition, with solid C favoured", "650 °C": "unlimited growth, off the film's composition, with solid C favoured; the precursor by itself deposits more if its residues can form Ni3C (which is unstable to its elements at 300 °C, and so stands for an impure film)"}}, "one_simulated_cycle": {"about": "Cycle 100 of rev-vdW-DF2's simulation at 375 °C, on each nm². Only the largest amounts are given.", "doses": [{"dose": "Ni(CH2CHCH2)2", "gases_given_off_less_taken_up": {"H2(g)": 4.0, "Ni(CH2CHCH2)2(g)": -1.3, "C2H2(g)": 0.2, "CH3CHCH2(g)": 0.041, "Al(N(CH3)2)3(g)": 0.011}, "left_after_its_purge": {"C*": 3.6, "CHCHCH*": 2.2, "CH*": 1.1, "Al(N(CH3)2)3*": 0.7, "Al(CH2CHCH2)(N(CH3)2)*": 0.38, "Ni*": 0.22}, "change_in_solids": {"NiAl(s)": 3.4, "Ni2Al3(s)": -0.54, "Ni3Al4(s)": -0.43}}, {"dose": "Al(N(CH3)2)3", "gases_given_off_less_taken_up": {"CH3NCH2(g)": 5.4, "H2(g)": 2.1, "[Al(N(CH3)2)3]2(g)": -1.8, "AlH(N(CH3)2)2(g)": 1.6, "C2H2(g)": 0.4, "Al(CH2CHCH2)(N(CH3)2)2(g)": 0.39, "Al(N(CH3)2)3(g)": -0.21}, "left_after_its_purge": {"C*": 4.0, "CHCHCH*": 1.8, "Al(N(CH3)2)3*": 1.5, "CH*": 1.1, "CH2CCH*": 0.16, "Al*": 0.12}, "change_in_solids": {"NiAl(s)": -2.2, "Ni2Al3(s)": 0.55, "Ni3Al4(s)": 0.47}}, {"dose": "H2", "gases_given_off_less_taken_up": {"H2(g)": -3.5, "CH3(g)": 1.8, "C2H2(g)": 1.8, "CH3NCH2(g)": 1.1, "Al(N(CH3)2)3(g)": 0.24, "CH4(g)": 0.21, "C2H4(g)": 0.021}, "left_after_its_purge": {"CH*": 3.9, "C*": 0.74, "Al(N(CH3)2)3*": 0.73, "Al(CH2CHCH2)(N(CH3)2)*": 0.32, "Al*": 0.13}, "change_in_solids": {"NiAl(s)": -0.36, "Ni2Al3(s)": 0.099, "Ni3Al4(s)": 0.054}}]}, "simulated_window_up_to_400_°C": {"rev-vdW-DF2": "none", "r²SCAN+rVV10": "none", "optB88-vdW": "none", "RPBE": "none", "agreement": "No functional has one.", "rev-vdW-DF2, if every adsorbate crowds every other": "none", "self-limited growth, without the window's other conditions": {"rev-vdW-DF2": "325 to 400 °C", "r²SCAN+rVV10": "375 to 400 °C", "optB88-vdW": "325 to 400 °C", "RPBE": "none"}}}